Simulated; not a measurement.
{"formula": "La6CoIrSn2", "space_group": "C2/m", "property": "Mössbauer parameters", "of": {"nucleus": "119Sn"}, "method": {"name": "r²SCAN", "program": "dft", "known_error": "In our tests its isomer shifts missed 27 measured ones by 0.12 mm/s on average, and its splittings were typically a quarter off, and too large for tin(II)."}, "notes": ["The parameters are for atoms at rest. Velocities are for the γ ray of 23.87 keV. The splitting has the sign of eQVzz, for the excited level's tabulated quadrupole moment Q of −132 mb (Stone, IAEA, INDC(NDS)-0833, 2021).", "The isomer shift is against CaSnO₃ or SnO₂, from the density at the nucleus by a straight line that is fitted to the measured shifts of 27 sites. How well it ranks similar crystals hasn't been tested.", "Spin–orbit coupling is left out, which can move the gradients at and beside Ir and Sn. In our tests it moved some heavy elements' by next to nothing, and Bi's in Bi₂Se₃ by over half.", "The remaining notes are on the crystal's structure and ground state.", "r²SCAN puts the magnetic metals Cr, Fe and Co too low in energy beside many of their compounds, so one that has been made can seem unstable, most of all where that element is among its competing phases."], "structure": {"cell": {"a": 13.248, "b": 7.485, "c": 7.643, "beta": 122.34}, "sites": [["La", "4i", 0.2551, 0, 0.3268], ["La", "8j", 0.0391, 0.241, 0.8019], ["Co", "2a", 0, 0, 0], ["Ir", "2d", 0, 0.5, 0.5], ["Sn", "4i", 0.2581, 0, 0.7695]], "relaxed_in": "r²SCAN", "starting_structure": "a calculated one from the Alexandria database"}, "values": {"sites": {"Sn": {"isomer_shift_mm_per_s": 1.89, "quadrupole_splitting_mm_per_s": -0.27, "Vzz_1e21_V_per_m2": 3.23, "asymmetry": 0.11, "Vzz_axis": "at 75° to its shortest bond (to La)"}}}, "ground_state": {"method": "r²SCAN", "program": "dft", "energy_above_hull_meV_per_atom": 106, "magnetic_order": "none"}, "notes_on_the_results": {"notes": ["By Löwdin's projections, Sn's valence shell holds 1.48 s and 3.28 p electrons, of which the p orbital along the axis of Vzz holds 1.08 electrons, and the two across it 1.10 each on average. These counts move charge from anions to cations, so they compare only between sites with like neighbours, and to about 0.03 electron. In our tests an imbalance of under 0.2 electron followed the gradient poorly. In a few test crystals an s electron was worth about +3.6 mm/s of shift, and a p electron −0.4.", "The remaining notes are on the crystal's structure and ground state.", "The crystal's relaxation began in space group P-1 with 10 atoms in the primitive cell, and ended within 0.03 Å of the higher symmetry of space group C2/m."]}, "run_times": {"this_property": ["r²SCAN single point with electric field gradients, 2 runs (10 atoms): 88 s (648 k-points) and 3.1 min (11×11×11 k-mesh) on 16 vCPUs (Intel Xeon).", "r²SCAN single point (10 atoms, 7×7×7 k-mesh): 64 s on 16 vCPUs (Intel Xeon).", "Together these used 90 vCPU-minutes."]}}